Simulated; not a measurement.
{"title": "A matched pair for the selective deposition of HfO₂: Hf(NMe₂)₄, with AcOH as the inhibitor, on W(110) and on AlN", "precursor": "Hf(NMe₂)₄ [tetrakis(dimethylamido)hafnium]", "inhibitor": "AcOH [acetic acid]", "co-reactant": "H₂O [water]", "series": ["Selective deposition: Hf(NMe₂)₄ [tetrakis(dimethylamido)hafnium], after each inhibitor, on two surfaces. The first is bare W(110), and the second is AlN(0001), with NH₂ on three in four of the top Al atoms and NH₃ on the rest", "Selective deposition: Hf(NMe₂)₄ [tetrakis(dimethylamido)hafnium], after AcOH [acetic acid], on two surfaces. The first is bare W(110), and the second is each member in turn"], "method": "Plane-wave PAW DFT, on periodic slabs. Learned potentials quenched any glass and proposed the poses and paths, and r²SCAN+rVV10 refined the lowest, so it gives the structures, bond lengths and charges. The other functionals' energies are single points on those structures, with hybrids only where the slab has a gap. A lower pose or path may exist, and only a few sorts of first reaction were searched. On a layer those were up to three sorts at what is left of the surface, and one attack on the inhibitor.", "known_errors": "Such calculations failed our test of whether they predict a measured selectivity. A kinetic rule, which we fixed beforehand, turned their energies into a call of growth on one surface, on the other, or with no selectivity. It was right for 22 of 50 published cases (44%), where always saying “no selectivity” is right for 25. Of the 25 selective cases it got 6 and had 3 backwards, and it called 9 of the other 25 selective. Where all the functionals agreed it was right for 19 of 38. On 24 further cases it got 11, as does that same guess. This tests the slabs, the energies and that rule together, and says nothing of any one energy's accuracy. The simpler comparisons of rates that are given here weren't tested themselves, and neither they nor the methods' agreement should be read as a forecast of whether or where a film grows. Each surface is one small, ideal patch, which is taken to stay as it is. A rate is that of the most reactive site that was found, however scarce, so a face with few such sites can seem as reactive as one with many. Steps, grain boundaries, dirt, later reactions, the precursor's decomposition in the gas and the growth of nuclei are left out, so a ratio of first steps' rates isn't a film's selectivity. This method's transition states missed our check against measurements: r²SCAN+rVV10 put 18 of 19, mostly of small molecules on silicon and metals, lower against the gas than experiments do, and was off by 0.38 eV on average (76% of their mean size, or 3.7 decades in a rate at 250 °C), and rev-vdW-DF2 by 0.30 eV (59%). A second check judged r²SCAN+rVV10's mean errors by pass marks that we fixed beforehand. Its measurements are mostly of small molecules, and its desorptions mostly of weakly bound ones, near 200 K. The 55 free-energy barriers to desorption from metals were 22% off, mostly too high, which passes, but is no better than guessing one value for all (rev-vdW-DF2 was 30% off, mostly too low, and misses). Without Au and Ag r²SCAN+rVV10's error is 32%, which would miss. The 31 on bare oxides and graphite were 18% off, which passes (rev-vdW-DF2 was 29% off, and misses). The 20 prefactors of desorption were 1.5 decades off, mostly too high, which only just passes, but is no better than guessing one value for all. The 16 free-energy barriers to a first reaction on metals were 26% off, mostly too low, which misses (rev-vdW-DF2 was 26% off, mostly too low, and misses). The 14 free-energy barriers to a layer's decomposition on metals were 51% off, mostly too high, which misses, and is no better than guessing one value for all (rev-vdW-DF2 was 50% off, and misses). The worst was four times too high, in a perfect layer that left its fragments no free site, and 3 more layers gave no value. The 10 chances that a precursor reacts at a collision were 4.2 decades off, too high in 8, which misses, and is no better than guessing one value for all (rev-vdW-DF2 was 4.0 decades off, too high in 8, and misses). About half of those references are our estimates from the dose that saturates a face, whereas the calculation is for its best site. The 12 chances that H₂ or CH₄ reacts at a collision with a metal were 1.6 decades off, too high in 12, which passes (rev-vdW-DF2 was 1.0 decades off, too high in 10, and passes). The 43 full layers' densities were 27% off, which misses. On metals the outcome was right for 42 of 43 molecules that react on heating, and 18 of 27 that leave whole, which misses. Another 5 of its slowest cases hadn't ended. No rate was checked for a precursor of Mo, Ru or Hf, on a native oxide, or for any precursor on a layer.", "definitions": "Energies are electronic ones, in eV, with no zero-point term. A binding energy, a top and a reaction energy count from the surface and the molecule apart, and are negative where they lie lower. A reaction's top is its highest saddle, or what stands in for one, and its products may lie higher still. Its barrier is that top above the whole molecule's bound state, as it's given. No barrier was searched between that state and the gas or a path's start, so the desorption barrier is taken as the binding's size. A reaction's values are those of the site where its path was followed, and its product may lie lower at another. A table of the fastest reaction's rates takes each method's own fastest at each temperature. But on a layer each reaction's way in from the gas was followed too, and gives the top where it's the harder step. A layer's loss counts from the intact layer, with any co-reactant apart. It's that of one of the better-held molecules, so a weaker one may go sooner, and the last ones later. A method that has no value for it is given r²SCAN+rVV10's in the fates. Those and the uptakes are a freshly dosed layer's, before any co-reactant. A star marks what is bound to the surface, and ·H a molecule or ligand that has taken up a hydrogen.", "rates": {"about": "Rates are by transition-state theory, from each named method's energies on r²SCAN+rVV10's structures, with a value for each temperature. The spread is the range of the methods' logarithms. rev-vdW-DF2 and optB88-vdW are close kin, so their agreement shows little. Gases are ideal, with their translation, rigid rotation, symmetry number and spin. Calculated vibrations are r²SCAN+rVV10's harmonic ones, of the whole molecule and of the surface's light atoms that it engages. A small imaginary one counts as real, and any under 50 cm⁻¹ is raised to that. Estimated vibrations come from a rule of ours, which turns a gas's rigid motions into soft vibrations and is fitted to calculated ones, so their prefactors are only typical ones. On 919 calculated states, most of them outside that fit, it misses the free energy's thermal part by 12% on average (about 13-fold in a rate at 280 °C), and by far more with bulky ligands, so it's shifted to match a like calculated state where there is one. For a bulky precursor that is bonded or reacting on an insulator's layer, that shift instead comes from fits of ours to how tightly its structure is held, made on about 4,000 calculated states. With each face left out in turn, they miss those states' thermal part by 5% on average (about threefold in a rate at 250 °C). They're less sure in the most crowded states, and at a top that is no saddle. On a conductor's layer the same fits are used, and are less sure, since they were made on insulators. They're corrected there by half of their mean miss on the clean face, for that precursor or else for others. Every site is taken to cover 0.2 nm², to match the calculated one, to ignore its neighbours and to trap each molecule that strikes it while it's empty. Desorption follows from that by detailed balance. “At once” marks a constant over kT/h, about 10¹³ s⁻¹, where this theory fails and no spread is given. A reaction's rate is how fast an unreacted site is converted for good, if that were its only reaction. A product can fall back until its by-product leaves, or until a further step uses it up, which is assumed to take a second. Only the time that a site spends unreacted is counted, so a rate can exceed that step's. A layer's group that leaves as a molecule counts as lost only once it's in the gas. An H atom that splits off an arriving molecule on a metal is assumed not to return. The rate includes the wait for a molecule, so it can't exceed the collisions, and methods that all reach that limit may still differ on the barrier. Tunnelling, other conformers and a weakly bound molecule's free gliding are left out, so the spread isn't the whole error. These are single steps on an ideal face, and not rates of growth.", "celsius": [150, 250, 350], "pressures_Pa": {"precursor": 10, "inhibitor": 100, "co-reactant": 100}}, "surfaces": {"W(110)": {"is": "bare W(110)", "work_function_eV": {"r²SCAN+rVV10": 4.99}}, "AlN": {"is": "AlN(0001), with NH₂ on three in four of the top Al atoms and NH₃ on the rest", "note": "The slab is undoped, so the field of the crystal's spontaneous polarisation isn't screened by carriers. Its lowest empty level lies at its back, which narrows its gap and can take an adsorbate's electron.", "slab's_band_edges_from_the_vacuum_eV": {"r²SCAN+rVV10": {"highest_filled": -5.23, "lowest_empty": -2.34}, "HSE06-D3(BJ)": {"highest_filled": -5.87, "lowest_empty": -2.4}}}}, "precursor_on_the_clean_surfaces": {"W(110)": {"whole_molecule": {"held_by": "3 bonds between its Hf and the face's W and 3 bonds between its N and the face's W", "shortest_distances_Å": {"its Hf to the face's W": 2.97, "its N to the face's W": 2.3}, "its_most_stretched_bond": "Hf–N, by 7%", "bader_charge_of_the_bound_molecule_e": -0.37, "binding_energy_eV": {"r²SCAN+rVV10": -4.02, "rev-vdW-DF2": -3.41, "optB88-vdW": -3.36, "spread": "0.66 eV (16%)"}, "vibrations": "calculated", "desorption": {"log10_prefactor_per_second_at_250_C": 23.8, "log10_rate_constant_per_second": {"r²SCAN+rVV10": [-23.7, -14.6, -8.5], "rev-vdW-DF2": [-16.6, -8.8, -3.6], "optB88-vdW": [-15.9, -8.3, -3.2], "spread": [7.8, 6.3, 5.3]}}}, "fastest_reaction_by_r²SCAN+rVV10_at_250_C": {"equation": "Hf(NMe₂)₄ → C₈H₂₃HfN₄* + H*, by C–H scission", "sort": "scission of one of its C–H bonds", "lengths_at_its_top_Å": {"C–H, parting": 1.48}, "bader_charge_of_the_gas's_atoms_at_its_end_e": -1.24, "barrier_eV": {"r²SCAN+rVV10": 0.4, "rev-vdW-DF2": 0.37, "optB88-vdW": 0.44, "spread": "0.07 eV (18%)"}, "top_eV": {"r²SCAN+rVV10": -3.62, "rev-vdW-DF2": -3.04, "optB88-vdW": -2.92, "spread": "0.70 eV (19%)"}, "reaction_energy_eV": {"r²SCAN+rVV10": -4.89, "rev-vdW-DF2": -4.13, "optB88-vdW": -3.96, "spread": "0.93 eV (19%)"}, "vibrations": "calculated", "log10_prefactor_per_second_at_250_C": 13.2}, "log10_rate_of_the_fastest_reaction_per_site_per_second": {"r²SCAN+rVV10": [4.1, 4.1, 4.0], "rev-vdW-DF2": [4.1, 4.1, 4.0], "optB88-vdW": [4.1, 4.1, 4.0], "spread": [0.0, 0.0, 0.0]}, "other_reactions": [{"equation": "Hf(NMe₂)₄ → Hf(NMe₂)₃* + NMe₂*", "doubts": ["Some of these results are doubtful; see the notes after them."], "r²SCAN+rVV10": {"reaction_energy_eV": -4.24}, "notes_on_the_results": {"doubts": ["At 250 °C its product mostly falls back.", "One of its bonds parts where no saddle was located, so its saddle is that of another stage."]}}]}, "AlN": {"cell": "1.00 nm², 144 atoms before the gas, 1×1 k-points and 510 eV", "whole_molecule": {"held_by": "no bond or hydrogen bond, going by distances", "shortest_distances_Å": {"its H to the face's H": 2.07}, "bader_charge_of_the_bound_molecule_e": 0.0, "binding_energy_eV": {"r²SCAN+rVV10": -0.78, "rev-vdW-DF2": -0.64, "optB88-vdW": -0.98, "HSE06-D3(BJ)": -0.8, "ωB97M-V": -0.89, "spread": "0.34 eV (44%)"}, "vibrations": "calculated", "desorption": {"log10_rate_constant_per_second": {"r²SCAN+rVV10": [11.8, "at once", "at once"], "rev-vdW-DF2": ["at once", "at once", "at once"], "optB88-vdW": [9.5, 11.5, 12.8], "HSE06-D3(BJ)": [11.6, "at once", "at once"], "ωB97M-V": [10.6, 12.4, "at once"]}}}, "fastest_reaction_by_r²SCAN+rVV10_at_250_C": {"equation": "N–H* + Hf(NMe₂)₄ → N–Hf(NMe₂)₃* + HNMe₂", "doubts": ["Some of these results are doubtful; see the notes after them."], "sort": "exchange of its NMe₂ with the face's N–H", "lengths_at_its_top_Å": {"N–H, parting": 1.39, "H–N, forming": 1.22, "Hf–N, forming": 2.54}, "barrier_eV": {"r²SCAN+rVV10": 0.66, "rev-vdW-DF2": 0.78, "optB88-vdW": 0.77, "HSE06-D3(BJ)": 0.74, "ωB97M-V": 0.71, "spread": "0.12 eV (18%)"}, "top_eV": {"r²SCAN+rVV10": -0.13, "rev-vdW-DF2": 0.14, "optB88-vdW": -0.21, "HSE06-D3(BJ)": -0.06, "ωB97M-V": -0.19, "spread": "0.35 eV (269%)"}, "reaction_energy_with_the_by_product_in_the_gas_eV": {"r²SCAN+rVV10": -1.3, "rev-vdW-DF2": -0.94, "optB88-vdW": -1.22, "HSE06-D3(BJ)": -1.4, "ωB97M-V": -1.63, "spread": "0.69 eV (53%)"}, "desorption_barrier_of_the_by_product_eV": "The products lie under 0.1 eV higher apart than where the path ended, which may be a strained state.", "vibrations": "calculated", "log10_prefactor_per_second_at_250_C": 11.1, "notes_on_the_results": {"doubts": ["A neighbouring proton served, and at the path's end its group hasn't got the reacting group's own in return.", "On its path the molecule comes near its periodic image, so the values include that contact."]}}, "log10_rate_of_the_fastest_reaction_per_site_per_second": {"r²SCAN+rVV10": [-4.1, -4.2, -4.2], "rev-vdW-DF2": [-7.3, -6.7, -6.3], "optB88-vdW": [-2.9, -3.2, -3.4], "HSE06-D3(BJ)": [-4.7], "ωB97M-V": [-2.8, -3.2, -3.5]}}}, "inhibitor_on_the_clean_surfaces": {"W(110)": {"doubts": ["Some of these results are doubtful; see the notes after them."], "whole_molecule": {"held_by": "1 bond between its C and the face's W and 3 bonds between its O and the face's W", "shortest_distances_Å": {"its C to the face's W": 2.2, "its O to the face's W": 2.11}, "its_most_stretched_bond": "C–O, by 21%", "bader_charge_of_the_bound_molecule_e": -1.06, "binding_energy_eV": {"r²SCAN+rVV10": -2.12, "rev-vdW-DF2": -1.82, "optB88-vdW": -1.83, "spread": "0.30 eV (14%)"}, "vibrations": "calculated", "desorption": {"log10_prefactor_per_second_at_250_C": 18.9, "log10_rate_constant_per_second": {"r²SCAN+rVV10": [-5.9, -1.2, 2.0], "rev-vdW-DF2": [-2.4, 1.7, 4.5], "optB88-vdW": [-2.5, 1.6, 4.4], "spread": [3.5, 2.9, 2.5]}}}, "fastest_reaction_by_r²SCAN+rVV10_at_250_C": {"equation": "AcOH → OAc* + H*, by O–H scission", "sort": "scission of its O–H bond", "lengths_at_its_top_Å": {"O–H, parting": 1.28}, "bader_charge_of_the_gas's_atoms_at_its_end_e": -1.18, "reaction_energy_eV": {"r²SCAN+rVV10": -3.07, "rev-vdW-DF2": -2.72, "optB88-vdW": -2.76, "spread": "0.35 eV (11%)"}, "vibrations": "calculated and estimated", "log10_prefactor_per_second_at_250_C": 15.1}, "other_reactions": [{"equation": "AcOH → C₂H₃O₂* + H*, by C–H scission", "doubts": ["Some of these results are doubtful; see the notes after them."], "r²SCAN+rVV10": {"reaction_energy_eV": -2.24}, "notes_on_the_results": {"doubts": ["Its reaction energy is that of a lower form of the product, to which no way was calculated."]}}], "notes_on_the_results": {"doubts": ["The bound molecule has a bond far longer than in the gas (C–O, by 21%), so it's only loosely called whole."]}}, "AlN": {"cell": "1.00 nm², 144 atoms before the gas, 1×1 k-points and 540 eV", "whole_molecule": {"held_by": "1 hydrogen bond between its H and the face's N and 2 hydrogen bonds between its O and the face's H", "shortest_distances_Å": {"its H to the face's N": 1.6, "its O to the face's H": 2.27}, "its_most_stretched_bond": "O–H, by 8%", "bader_charge_of_the_bound_molecule_e": -0.1, "binding_energy_eV": {"r²SCAN+rVV10": -0.63, "rev-vdW-DF2": -0.54, "optB88-vdW": -0.61, "HSE06-D3(BJ)": -0.58, "ωB97M-V": -0.57, "spread": "0.09 eV (14%)"}, "vibrations": "calculated", "desorption": {"log10_prefactor_per_second_at_250_C": 16.6, "log10_rate_constant_per_second": {"r²SCAN+rVV10": [9.9, 11.2, 12.0], "rev-vdW-DF2": [11.0, 12.1, 12.8], "optB88-vdW": [10.1, 11.3, 12.2], "HSE06-D3(BJ)": [10.5, 11.7, 12.4], "ωB97M-V": [10.6, 11.8, 12.5], "spread": [1.1, 0.9, 0.8]}}}, "fastest_reaction_by_r²SCAN+rVV10_at_250_C": {"equation": "AcOH → C₂H₃O₂* + H*", "doubts": ["Some of these results are doubtful; see the notes after them."], "sort": "a reaction in which its O–H bond parts", "lengths_at_its_top_Å": {"O–H, parting": 1.11, "H–N, forming": 1.44}, "bader_charge_of_the_gas's_atoms_at_its_end_e": -0.33, "reaction_energy_eV": {"r²SCAN+rVV10": -0.86, "rev-vdW-DF2": -0.76, "optB88-vdW": -0.84, "HSE06-D3(BJ)": -0.82, "ωB97M-V": -0.75, "spread": "0.11 eV (13%)"}, "vibrations": "calculated", "log10_prefactor_per_second_at_250_C": 12.2, "notes_on_the_results": {"doubts": ["By r²SCAN+rVV10 at 250 °C its product mostly falls back, so its rate rests on the assumed further step, and would be higher if that is quicker."]}}, "other_reactions": [{"equation": "NH₂* + AcOH → OAc* + NH₃", "doubts": ["Some of these results are doubtful; see the notes after them."], "r²SCAN+rVV10": {"reaction_energy_with_the_by_product_in_the_gas_eV": -0.65}, "notes_on_the_results": {"doubts": ["Another proposed path, which might be lower, came to nothing in DFT."]}}]}}, "inhibitor_layers": {"W(110)": {"molecules_in_the_cell": 11, "molecules_per_nm2": 7.4, "height_Å": 4.7, "bonds_to_the_face": {"O–W": {"for_each_molecule": 1.9, "mean_Å": 2.08}}, "share_of_the_face_hidden_from_above": 0.98, "widest_opening_from_above_Å": 0.5, "widest_opening_with_one_missing_Å": 0.9, "energy_of_adding_the_first_eV": {"r²SCAN+rVV10": -2.27, "rev-vdW-DF2": -2.1, "optB88-vdW": -2.2, "spread": "0.17 eV (7%)"}, "loss_by_heat": {"equation": "C₂H₃O₂* → C₂H₃O* + O*", "doubts": ["An acid's layer on a metal may also decompose by C–H scission, which wasn't searched, and so may go far sooner than this.", "Some of these results are doubtful; see the notes after them."], "top_eV": {"r²SCAN+rVV10": 2.2, "rev-vdW-DF2": 2.13, "optB88-vdW": 2.17, "spread": "0.07 eV (3%)"}, "reaction_energy_eV": {"r²SCAN+rVV10": 2.0, "rev-vdW-DF2": 1.94, "optB88-vdW": 1.96, "spread": "0.06 eV (3%)"}, "vibrations": "calculated and estimated", "log10_rate_of_crossing_its_top_per_molecule_per_second": {"r²SCAN+rVV10": [-12.4, -7.5, -4.1], "rev-vdW-DF2": [-11.5, -6.8, -3.5], "optB88-vdW": [-12.0, -7.2, -3.9], "spread": [0.9, 0.7, 0.6]}, "notes_on_the_results": {"doubts": ["By r²SCAN+rVV10 at 250 °C its product mostly falls back, so its rate of crossing is an upper limit on its decomposing by this path.", "In C₂H₃O₂* → C₂H₃O* + O* nothing was followed to the gas. Its products lie where the path ended, which may be far above their lowest places. So the molecule may decompose nearly as fast as it crosses that top.", "The layer is crowded, in that its weakest molecule gains 1.5 eV less than a lone one in r²SCAN+rVV10. Any one molecule's loss can relieve that, so a fast loss may only thin the layer."]}}, "loss_by_H₂O": {"equation": "C₂H₃O₂* + H₂O → AcOH + OH*", "doubts": ["Some of these results are doubtful; see the notes after them."], "top_eV": {"r²SCAN+rVV10": 1.99, "rev-vdW-DF2": 2.13, "optB88-vdW": 2.13, "spread": "0.14 eV (7%)"}, "reaction_energy_with_the_by_product_in_the_gas_eV": {"r²SCAN+rVV10": 1.15, "optB88-vdW": 1.14}, "the_same_with_the_product_settled_to_a_lower_form_which_the_rates_do_not_use_eV": {"r²SCAN+rVV10": 0.74, "rev-vdW-DF2": 0.55, "optB88-vdW": 0.64, "spread": "0.19 eV (26%)"}, "vibrations": "calculated", "log10_rate_per_molecule_per_second": {"r²SCAN+rVV10": [-23.5, -18.8, -15.6], "rev-vdW-DF2": [-25.2, -20.2, -16.8], "optB88-vdW": [-25.2, -20.1, -16.7], "spread": [1.7, 1.4, 1.2]}, "notes_on_the_results": {"doubts": ["Its saddle is DFT's version of a proposed path's top, and wasn't joined to the reactants and the product, so a higher one may lie on the way.", "The layer is crowded, in that its weakest molecule gains 1.5 eV less than a lone one in r²SCAN+rVV10. Any one molecule's loss can relieve that, so a fast loss may only thin the layer."]}}}, "AlN": {"no_layer": "No layer was built, since by r²SCAN+rVV10 the whole molecule leaves within a second even at 100 °C, and no reaction that was found would leave a lasting product within an hour at 1 kPa and up to 400 °C."}}, "precursor_on_a_full_layer": {"W(110)": {"cell": "1.48 nm², with 161 atoms in the slab and its layer, 2×2 k-points and a cutoff of 540 eV", "whole_molecule": {"held_by": "no bond or hydrogen bond, going by distances", "shortest_distances_Å": {"its H to an inhibitor's O": 2.4}, "height_of_its_Hf_above_the_undisturbed_layer's_highest_heavy_atom_Å": 4.4, "bader_charge_of_the_bound_molecule_e": 0.0, "binding_energy_eV": {"r²SCAN+rVV10": -0.6, "rev-vdW-DF2": -0.51, "optB88-vdW": -0.77, "spread": "0.26 eV (43%)"}, "vibrations": "estimated", "desorption": {"log10_rate_constant_per_second": {"r²SCAN+rVV10": ["at once", "at once", "at once"], "rev-vdW-DF2": ["at once", "at once", "at once"], "optB88-vdW": [11.2, 12.7, "at once"]}}}, "fastest_reaction_by_r²SCAN+rVV10_at_250_C": {"equation": "Hf(NMe₂)₄ → C₈H₂₃HfN₄* + H*, by C–H scission", "doubts": ["Some of these results are doubtful; see the notes after them."], "sort": "scission of one of its C–H bonds", "lengths_at_its_top_Å": {"C–H, parting": 1.61}, "barrier_eV": {"r²SCAN+rVV10": 2.64, "rev-vdW-DF2": 2.95, "optB88-vdW": 2.86, "spread": "0.31 eV (12%)"}, "top_eV": {"r²SCAN+rVV10": 2.03, "rev-vdW-DF2": 2.45, "optB88-vdW": 2.09, "spread": "0.42 eV (21%)"}, "reaction_energy_eV": {"r²SCAN+rVV10": 0.89, "rev-vdW-DF2": 1.27, "optB88-vdW": 0.88, "spread": "0.39 eV (44%)"}, "vibrations": "estimated", "log10_prefactor_per_second_at_250_C": 9.1, "notes_on_the_results": {"doubts": ["The search moved inhibitors by up to 2.5 Å across the face, and the energies include that. No barrier to those moves was calculated, so the layer may block more than this shows."]}}, "log10_rate_of_the_fastest_reaction_per_site_per_second": {"r²SCAN+rVV10": [-29.0, -24.7, -21.7], "rev-vdW-DF2": [-34.0, -28.7, -25.0], "optB88-vdW": [-29.7, -25.3, -22.2], "spread": [5.0, 4.0, 3.3]}}}, "precursor_on_a_layer_with_one_molecule_missing": {"W(110)": {"cell": "1.48 nm², with 154 atoms in the slab and its layer, 2×2 k-points and a cutoff of 540 eV", "whole_molecule": {"held_by": "no bond or hydrogen bond, going by distances", "shortest_distances_Å": {"its H to an inhibitor's H": 2.16}, "height_of_its_Hf_above_the_undisturbed_layer's_highest_heavy_atom_Å": 4.2, "bader_charge_of_the_bound_molecule_e": 0.01, "binding_energy_eV": {"r²SCAN+rVV10": -0.54, "rev-vdW-DF2": -0.44, "optB88-vdW": -0.7, "spread": "0.26 eV (48%)"}, "vibrations": "estimated", "desorption": {"log10_rate_constant_per_second": {"r²SCAN+rVV10": ["at once", "at once", "at once"], "rev-vdW-DF2": ["at once", "at once", "at once"], "optB88-vdW": [12.0, "at once", "at once"]}}}, "fastest_reaction_by_r²SCAN+rVV10_at_250_C": {"equation": "Hf(NMe₂)₄ → C₈H₂₃HfN₄* + H*, by C–H scission", "doubts": ["Some of these results are doubtful; see the notes after them."], "sort": "scission of one of its C–H bonds", "lengths_at_its_top_Å": {"C–H, parting": 1.98}, "barrier_eV": {"r²SCAN+rVV10": 2.2, "rev-vdW-DF2": 2.34, "optB88-vdW": 2.26, "spread": "0.14 eV (6%)"}, "reaction_energy_eV": {"r²SCAN+rVV10": 0.87, "rev-vdW-DF2": 1.29, "optB88-vdW": 0.98, "spread": "0.42 eV (48%)"}, "vibrations": "estimated", "log10_prefactor_per_second_at_250_C": 10.9, "notes_on_the_results": {"doubts": ["By r²SCAN+rVV10 at 250 °C its H could return within a second, so its rate holds only if that H is carried off.", "Its product has a HfC₈H₂₃N₄ with no bond to the face or the layer. Whether that would stay wasn't calculated."]}}, "log10_rate_of_the_fastest_reaction_per_site_per_second": {"r²SCAN+rVV10": [-22.9, -19.4, -17.0], "rev-vdW-DF2": [-25.7, -21.7, -18.9], "optB88-vdW": [-21.7, -18.4, -16.1], "spread": [4.0, 3.3, 2.8]}}}, "comparison": {"about": "These are calculated steps on ideal slabs, and no forecast of whether or where a film grows, even where the methods agree. A rule that we built on such steps called 22 of 50 published cases of selective deposition rightly (44%), where always saying “no selectivity” gets 25. What follows comes from the same states as the rates above. The precursor's uptake is how often an empty site gains it for at least a second. Where the bound molecule stays that long, every collision is assumed to count, less any that a calculated saddle before that state turns back. Otherwise it's the collisions times the chance of its likeliest reaction that leaves its central atom there. It has a range where a product can fall back or carry that atom off, or where the whole molecule, if it ignored its neighbours, would fill most sites but leaves within a second, as the further step that uses that state up takes a second or no time. Where r²SCAN+rVV10 has a by-product leave within that second, its calculated exit is the further step, and gives no range. By our own criterion the inhibitor stays where a lone molecule takes the layer's form within 100 s at 100 Pa, and then can't return to the gas within a second. A form that loses an H to a metal, or an acidic one to a bare metallic nitride's N or a metal's adsorbed O (whose hop to the metal is assumed), stays instead unless it's over 0.2 eV uphill in free energy, with that H adsorbed or gone as H₂ at 0.1 Pa, and always where we lack the H's energy. The layer is then taken to be complete, unless heat removes one of its molecules, or takes one over the top of a scission on a metal (other than a β hydrogen's), within a second, which may only thin it, and the precursor then has no rate. Nor has it where a form that wouldn't last crosses such a top, or loses one of two fragments other than H, sooner than it returns to the gas. Otherwise, where no form stays the surface is taken to be clean, though a few molecules may still break there, and where only another form does, whose layer wasn't calculated, the precursor has no rate. A layer is full by our own cut-off on what a further molecule gains, and a missing molecule's site is as it was before the inhibitor came. Further bonds, cross-links and reactions of a molecule's leftover ligands are left out, and only a few sorts of loss were searched. A form that has given off a by-product is assumed not to return, though on a hydroxylated oxide it might, by taking a neighbouring OH's proton.", "the_inhibitor's_fate": {"W(110)": {"note": "These leave out a possible way of decomposing, which wasn't searched.", "r²SCAN+rVV10": ["stays", "stays", "stays"], "rev-vdW-DF2": ["stays", "stays", "stays but may not fill its layer"], "optB88-vdW": ["stays", "stays", "stays"]}, "AlN": {"r²SCAN+rVV10": ["reacts too slowly to stay", "reacts too slowly to stay", "reacts too slowly to stay"], "rev-vdW-DF2": ["reacts too slowly to stay", "reacts too slowly to stay", "reacts too slowly to stay"], "optB88-vdW": ["reacts too slowly to stay", "reacts too slowly to stay", "reacts too slowly to stay"], "HSE06-D3(BJ)": ["reacts too slowly to stay", "reacts too slowly to stay", "reacts too slowly to stay"], "ωB97M-V": ["reacts too slowly to stay", "reacts too slowly to stay", "reacts too slowly to stay"]}}, "log10_of_the_precursor's_uptake_on_W(110)_over_that_on_AlN": {"without the inhibitor": {"r²SCAN+rVV10": [8.2, 8.2, 8.2], "rev-vdW-DF2": [11.4, 10.8, 10.4], "optB88-vdW": [7.1, 7.3, 7.4], "spread": [4.3, 3.5, 3.0]}}, "at_250_C": {"the inhibitor": "By r²SCAN+rVV10, on W(110) the inhibitor stays, and on AlN it reacts too slowly to stay. On W(110) the layer may decompose far sooner than calculated, by a scission that wasn't searched.", "without the inhibitor": "By r²SCAN+rVV10, on W(110) the precursor binds by 4.0 eV and stays, and is assumed to be taken up at every collision, which is an upper limit, as any barrier on its way in is left out. On AlN the precursor is taken up by reacting (N–H* + Hf(NMe₂)₄ → N–Hf(NMe₂)₃* + HNMe₂), at about 10^-4 s⁻¹. Its calculated uptake is at least tenfold faster on W(110) by all 3 methods."}}, "run_times": {"about": "Measured hours of all the calculations that this pair draws on, most of which other records share. A card is a GPU.", "programs": ["dft", "dft", "PET-MAD-S 1.6.0", "simple-dftd3 1.7"], "r²SCAN+rVV10": {"core_hours": 1148.92, "card_hours": 0.02}, "rev-vdW-DF2": {"core_hours": 162.51}, "optB88-vdW": {"core_hours": 147.3}, "HSE06-D3(BJ)": {"core_hours": 0.1, "card_hours": 0.08}, "ωB97M-V": {"core_hours": 0.3, "card_hours": 0.12}, "searches, and other runs": {"core_hours": 538.86, "card_hours": 0.2}}}